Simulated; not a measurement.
{"formula": "YNi4Ga8", "space_group": "I4/mmm", "property": "relaxed structure and formation energy", "method": {"name": "r²SCAN", "program": "dft", "known_error": "On alloys and other crystals with few anions or none in our tests, it missed measured formation enthalpies by 0.05 eV per atom and volumes by 1.5% on average. Its competing phases and elements may have used any of our builds. Put on one zero, their energies agreed within 0.13 meV per atom in nine of ten, but about one magnetic run in fifty ended in another state."}, "notes": ["A learned potential took the relaxation's first steps, and DFT finished it. No distortion of lower symmetry was looked for, except any that an order of spins or orbitals brings, so the crystal may be unstable against one.", "The hull is built from a list of measured and predicted phases of these elements, in the same method. Most of those were relaxed by a learned potential and then loosely by DFT, which in a few left the potential's cell as it was.", "In our tests the cohesive energies of 22 transition metals missed by 0.4 eV per atom on average, and a compound carries its elements' errors in proportion.", "The states at the Fermi level are averaged over about 0.1 eV.", "A label such as Ga1 counts that element's sites, in the structure's order.", "The formation energy is relative to hcp Y (ferromagnetic in r²SCAN, unlike the real metal; the moments lower that metal by about 40 meV per Y atom), ferromagnetic fcc Ni and α-Ga.", "Our list of phases has no other structure of this formula, so none was compared."], "values": {"formation_energy_eV_per_atom": -0.444, "energy_above_hull_meV_per_atom": 63, "cohesive_energy_eV_per_atom": 3.94, "band_gap_eV": 0.0, "states_at_fermi_level_per_eV_per_atom": 0.32, "unenhanced_sommerfeld_coefficient_mJ_per_K2_per_mol_of_atoms": 0.76, "density_g_per_cm3": 7.94, "volume_Å3_per_atom": 14.18, "magnetic_order": "none", "dimensions_of_bonding": 3, "is_polar": false, "nearest_neighbours_Å": {"Ni–Ga": 2.49, "Y–Ga": 2.91}, "neighbours": {"Y": "12 Ga (4 at 2.91 and 8 at 3.19 Å) and 8 Ni at 3.26 Å", "Ni": "8 Ga (4 at 2.49 and 4 at 2.60 Å), 2 Ni at 2.56 Å and 2 Y at 3.26 Å [icosahedron]", "Ga1": "4 Ni at 2.60 Å, 9 Ga (5 at 2.66 to 2.76 and 4 at 3.18 Å) and 1 Y at 2.91 Å", "Ga2": "4 Ni at 2.49 Å, 6 Ga (2 at 2.68, 2 at 2.70 and 2 at 2.76 Å) and 2 Y at 3.19 Å [distorted icosahedron]"}, "lowest_mixture_of_other_formulas": [{"formula": "Ni2Ga3", "space_group": "P-3m1", "share_of_atoms": 0.769, "formation_energy_eV_per_atom": -0.426, "structure_is_from": "the Materials Project"}, {"formula": "YGa2", "space_group": "P6/mmm", "share_of_atoms": 0.231, "formation_energy_eV_per_atom": -0.773, "structure_is_from": "the Materials Project"}], "energy_above_that_mixture_meV_per_atom": 63}, "structure": {"cell": {"a": 8.48, "c": 5.127}, "sites": [["Y", "2a", 0, 0, 0], ["Ni", "8f", 0.25, 0.25, 0.25], ["Ga", "8i", 0.343, 0, 0], ["Ga", "8j", 0.2767, 0.5, 0]], "relaxed_in": "r²SCAN", "before_relaxation": {"source": "a calculated one from the Alexandria database", "space_group": "I4/mmm", "cell": {"a": 8.59, "c": 5.182}, "sites": [["Y", "2a", 0, 0, 0], ["Ni", "8f", 0.25, 0.25, 0.25], ["Ga", "8i", 0.343, 0, 0], ["Ga", "8j", 0.2784, 0.5, 0]]}}, "notes_on_the_results": {"notes": ["The relaxed crystal is itself among the listed phases, one from Alexandria.", "No lower state came from starting with parallel or opposed spins."]}, "run_times": {"relaxation_and_ground_state": ["The learned potential PET-OMat, first guess at the structure, which DFT may not use (13 atoms): 8 s on 4 vCPUs (AMD EPYC).", "r²SCAN single point, 8 runs (13 atoms): from 9 s (45 k-points, spin-polarised) to 24 s (180 k-points, spin-polarised, light settings) on 4 vCPUs (AMD EPYC), summing to 2.2 min.", "r²SCAN single point, 4 runs (spin-polarised, light settings): from 10 s (13 atoms, 180 k-points) to 52 s (26 atoms, 128 k-points) on 16 vCPUs (AMD EPYC), summing to 92 s.", "r²SCAN relaxation (13 atoms, 180 k-points, 5 steps): 9 s on 16 vCPUs (AMD EPYC).", "r²SCAN single point with band energies (13 atoms, 256 k-points, bands at 139 k-points): 13 s on 16 vCPUs (AMD EPYC).", "Together these used 40 vCPU-minutes."]}}